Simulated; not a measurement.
{"formula": "UPdGa", "space_group": "P-62m", "property": "surface energy and work function", "of": {"face": "(1 0 -1 0)", "termination": "half a plane of UPdGa, with Ga at 1.46 Å beneath it as cut"}, "method": {"name": "r²SCAN on a slab", "program": "dft", "known_error": "In our r²SCAN tests on four faces of Fe and Ni, work functions were 0.25 to 1.0 eV too low, and Fe's mean surface energy matched measurement; other magnets' are untested."}, "notes": ["The slab was started in the crystal's magnetic order, and no other was tried at the face.", "Its f electrons can settle in other orbitals than the crystal's, which isn't checked directly. In our tests that moved a metal's surface energy by about 0.1 J/m², and made an oxide's far too high.", "The surface stress is rough: in our test on one face of a metal, it went from 0.8 to 1.9 N/m with the mesh and the thickness.", "The moments are sizes, for each element's outermost atoms, however deep those lie. Each is within a sphere whose radius is about 0.4 of its atom's shortest bond, so a change in that bond at the face changes the value by that alone.", "The cut leaves half of one plane on each side, and a face that ends in a whole plane can have very different values.", "The cut breaks 17.1 U–Ga (3.17 to 3.32 Å), 13.7 Pd–Ga (2.65 to 2.78 Å), 10.3 U–Pd (2.95 to 3.01 Å), 6.9 Ga–Ga (2.90 to 2.93 Å) and 6.9 U–U (3.66 to 3.69 Å) bonds per nm², for the two new faces together.", "The slab is bare and stoichiometric. A learned potential (PET-OMat) chose its cut and starting positions, from which r²SCAN relaxed it. A reconstruction may have been missed, and no other thickness was tried.", "The values leave out spin–orbit coupling.", "The remaining notes are on the crystal's structure and ground state.", "A real form can lie above another if it is made at high pressure or temperature. DFT can also misrank two forms, as r²SCAN puts rutile above anatase, and hcp Co above bcc.", "A partly filled 5f shell has several states in r²SCAN, and a calculation can end in one that is up to 0.1 eV per atom above the lowest, with another gap and another ranking of the magnetic orders. In our tests, r²SCAN's volumes for metals with moments on uranium ran from 4% too small to 7% too large.", "DFT can miss strong correlation in the 5f bands of uranium, so the real states at the Fermi level may be quite different.", "r²SCAN can give a metal moments that are too large, or that the real one lacks, and can choose the wrong order."], "caution": "The crystal's structure or ground state is in some doubt; see the notes after the results.", "structure": {"cell": {"a": 7.096, "c": 4.112}, "sites": [["U", "3f", 0.4217, 0, 0], ["Pd", "1a", 0, 0, 0], ["Pd", "2d", "1/3", "2/3", 0.5], ["Ga", "3g", 0.7624, 0, 0.5]], "relaxed_in": "r²SCAN", "starting_structure": "a calculated one from the Materials Project", "slab": {"atoms": 36, "thickness_A": 12.3, "surface_cell": {"a": 8.2, "b": 8.2, "gamma": 60.2}}}, "values": {"surface_energy_J_per_m2": 1.57, "work_function_eV": 3.23, "tensile_surface_stress_averaged_over_directions_N_per_m": 0.9, "outer_atoms_move_out_from_slab_middle_A": {"U": -0.02, "Ga": -0.28, "Pd": -0.47}, "moment_within_spheres_of_topmost_atoms_μB": {"U": 2.7}, "their_moment_within_spheres_in_the_crystal_μB": {"U": 2.34}}, "ground_state": {"method": "r²SCAN", "program": "dft", "energy_above_hull_meV_per_atom": 28, "magnetic_order": "antiferromagnetic"}, "notes_on_the_results": {"notes": ["Another cut of this face gives 1.35 J/m², as the mean of its two sides.", "Another cut of this face gives 1.38 J/m², as the mean of its two sides.", "The remaining notes are on the crystal's structure and ground state.", "The crystal lies 28 meV per atom above another structure of this formula, one from Alexandria in space group P6_3/mmc.", "The ground state's moments on uranium are the spins alone, without the orbital moments that spin–orbit coupling brings. The real moments on uranium, and their order, may be quite different, and in many such metals they vanish.", "In its magnetic order, a distortion shifts atoms by up to 0.03 Å, which is averaged out in the structure that is given."]}, "run_times": {"this_property": ["The learned potential PET-OMat, first guess at the structure, which DFT may not use (18 atoms): 13 s on 4 vCPUs (AMD EPYC).", "The learned potential PET-OMat, screening and relaxations of candidate slabs, 3 runs (at most 96 atoms): from 39 s (1 face) to 2.5 min (9 faces) on 16 vCPUs (AMD EPYC), summing to 4.9 min.", "r²SCAN relaxation in a fixed cell, 4 runs (spin-polarised, cell with vacuum): from 3.5 min (36 atoms, 25 k-points, 5 steps) to 22 min (36 atoms, 25 k-points, 20 steps) on 16 vCPUs (AMD EPYC), summing to 49 min.", "r²SCAN relaxation in a fixed cell (72 atoms, 15 k-points, spin-polarised, cell with vacuum, 8 steps): 31 min on 32 vCPUs (Intel Xeon).", "r²SCAN single point, 6 runs (spin-polarised): from 3.2 min (36 atoms, 49 k-points, cell with vacuum) to 15 min (18 atoms, 640 k-points) on 16 vCPUs, summing to 48 min.", "r²SCAN single point, 3 runs (spin-polarised): from 12 min (54 atoms, 40 k-points, cell with vacuum) to 68 min (36 atoms, 308 k-points) on 32 vCPUs (Intel Xeon), summing to 1.7 h.", "Together these used 98 vCPU-hours.", "These runs were for 5 cuts of its faces together."]}}